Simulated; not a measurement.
{"formula": "C3F4", "space_group": "Pbcn", "property": "effective masses", "method": {"name": "r²SCAN+rVV10 without spin–orbit coupling or phonons, as the bare bands' conductivity masses, averaged over each edge's carriers at 300 K", "program": "The DFT code and BoltzTraP2 26.3.1"}, "notes": ["A carrier's mass is the harmonic mean over directions.", "The distance to the next band is the least at one k-point, among the states within 0.1 eV of the edge.", "Values are capped at 50 mₑ. A heavier mass is only rough, and the interpolation's noise can make it far too light.", "Coordinates of k are in the reciprocal axes of the conventional cell.", "The remaining notes are on the crystal's structure and ground state.", "A real form can lie above another if it is made at high pressure or temperature. DFT can also misrank two forms, as r²SCAN puts rutile above anatase, and hcp Co above bcc.", "In a crystal of molecules, the gap in r²SCAN+rVV10 was typically 35 to 45% narrower than by G₀W₀ in our tests."], "caution": "Some of these results are doubtful; see the notes after them.", "values": {"electron_mass_mₑ": 0.68, "electron_masses_by_direction_mₑ": {"along a": 0.65, "along c": 0.67, "along b": 0.74}, "electron_density_of_states_mass_mₑ": 0.68, "effective_density_of_conduction_states_at_300_K_per_cm3": 1.4e+19, "conduction_bottom_at": "Γ", "distance_to_the_next_conduction_band_eV": 1.12, "hole_mass_mₑ": 5.4, "hole_masses_by_direction_mₑ": {"along c": 2.5, "along b": 8.0, "along a": "over 50"}, "hole_density_of_states_mass_mₑ": 9.6, "effective_density_of_valence_states_at_300_K_per_cm3": 7.4e+20, "valence_top_at": "zone-boundary point k = (0, 0.5, 0)", "distance_to_the_next_valence_band_eV": 0.0}, "structure": {"cell": {"a": 7.969, "b": 4.954, "c": 8.04}, "sites": [["C", "4c", 0, 0.0842, 0.25], ["C", "8d", 0.0579, 0.346, 0.1927], ["F", "8d", 0.0953, 0.086, 0.8455], ["F", "8d", 0.1574, 0.4776, 0.0929]], "relaxed_in": "r²SCAN+rVV10", "starting_structure": "a measured one from the Crystallography Open Database"}, "ground_state": {"method": "r²SCAN+rVV10", "program": "dft", "energy_above_hull_meV_per_atom": 649, "magnetic_order": "none"}, "notes_on_the_results": {"notes": ["Holes, whose edge lies at the zone-boundary point k = (0, 0.5, 0): 2.46 mₑ along c, 7.96 along b and 51 along a, with a harmonic mean of 5.44. Their density-of-states mass, with all bands and valleys, is 9.57 mₑ. Two bands meet at the edge, to within 5 meV.", "The remaining notes are on the crystal's structure and ground state.", "Its volume ends 10% smaller than in the measured structure from which it began. The calculation leaves out thermal and zero-point expansion.", "Another structure of this formula, a measured one (COD 7150448) in space group P2_1/c, made of separate C₆F₈ molecules, lies 299 meV per atom below the crystal."], "on_the_method": {"known_error": "We have no test on crystals of molecules or on bands as narrow as its holes', whose masses depend strongly on the functional, and whose real carriers often hop as small polarons."}}, "run_times": {"this_property": ["r²SCAN+rVV10 single point with band energies, 5 runs (28 atoms, 45 k-points): from 6 s (bands at 39 k-points) to 22 s (bands at 320 k-points) on 16 vCPUs (AMD EPYC), summing to 69 s.", "r²SCAN+rVV10 single point with band energies (28 atoms, 45 k-points, bands at 1 k-point): 11 s on 4 vCPUs (AMD EPYC).", "BoltzTraP2, band interpolation and Boltzmann transport (28 atoms, 5 bands, 475 irreducible k-points): 7 s on 4 vCPUs (AMD EPYC).", "Together these used 20 vCPU-minutes."]}}